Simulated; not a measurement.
{"formula": "La2Pd5Si2", "space_group": "P4/mmm", "property": "relaxed structure and formation energy", "method": {"name": "r²SCAN", "program": "dft", "known_error": "On alloys and other crystals with few anions or none in our tests, it missed measured formation enthalpies by 0.05 eV per atom and volumes by 1.5% on average. Its competing phases and elements may have used any of our builds. Put on one zero, their energies agreed within 0.13 meV per atom in nine of ten, but about one magnetic run in fifty ended in another state."}, "notes": ["A learned potential took the relaxation's first steps, and DFT finished it. No distortion of lower symmetry was looked for, except any that an order of spins or orbitals brings, so the crystal may be unstable against one.", "The hull is built from a list of measured and predicted phases of these elements, in the same method. Most of those were relaxed by a learned potential and then loosely by DFT, which in a few left the potential's cell as it was.", "In our tests the cohesive energies of 22 transition metals missed by 0.4 eV per atom on average, and a compound carries its elements' errors in proportion.", "The states at the Fermi level are averaged over about 0.1 eV.", "A label such as La1 counts that element's sites, in the structure's order.", "The formation energy is relative to double hcp La, fcc Pd (ferromagnetic in r²SCAN, unlike the real metal; the moments lower that metal by about 10 meV per Pd atom) and diamond Si.", "Our list of phases has no other structure of this formula, so none was compared."], "structure": {"cell": {"a": 4.312, "c": 8.954}, "sites": [["La", "1a", 0, 0, 0], ["La", "1b", 0, 0, 0.5], ["Pd", "1c", 0.5, 0.5, 0], ["Pd", "4i", 0, 0.5, 0.2321], ["Si", "2h", 0.5, 0.5, 0.3634]], "relaxed_in": "r²SCAN", "before_relaxation": {"source": "a calculated one from the Alexandria database", "space_group": "P4/mmm", "cell": {"a": 4.332, "c": 8.992}, "sites": [["La", "1a", 0, 0, 0], ["La", "1b", 0, 0, 0.5], ["Pd", "1c", 0.5, 0.5, 0], ["Pd", "4i", 0, 0.5, 0.233], ["Si", "2h", 0.5, 0.5, 0.3642]]}}, "values": {"formation_energy_eV_per_atom": -0.909, "energy_above_hull_meV_per_atom": 24, "cohesive_energy_eV_per_atom": 5.1, "band_gap_eV": 0.0, "states_at_fermi_level_per_eV_per_atom": 0.45, "unenhanced_sommerfeld_coefficient_mJ_per_K2_per_mol_of_atoms": 1.06, "density_g_per_cm3": 8.64, "volume_Å3_per_atom": 18.5, "magnetic_order": "none", "dimensions_of_bonding": 3, "is_polar": false, "nearest_neighbours_Å": {"Si–Si": 2.45, "Pd–Si": 2.46, "La–Pd": 2.99, "Pd–Pd": 2.99}, "neighbours": {"La1": "12 Pd (8 at 2.99 and 4 at 3.05 Å) [cuboctahedron]", "La2": "8 Pd at 3.23 Å and 8 Si at 3.29 Å", "Pd1": "8 Pd at 2.99 Å, 4 La at 3.05 Å and 2 Si at 3.25 Å", "Pd2": "2 Si at 2.46 Å (123° apart), 4 La (2 at 2.99 and 2 at 3.23 Å) and 6 Pd (2 at 2.99 and 4 at 3.05 Å)", "Si": "1 Si at 2.45 Å, 5 Pd (4 at 2.46 and 1 at 3.25 Å) and 4 La at 3.29 Å"}, "lowest_mixture_of_other_formulas": [{"formula": "LaPd3Si", "space_group": "P4mm", "share_of_atoms": 0.556, "formation_energy_eV_per_atom": -0.915, "structure_is_by_analogy": true}, {"formula": "LaPd2Si", "space_group": "Cmcm", "share_of_atoms": 0.444, "formation_energy_eV_per_atom": -0.954, "structure_is_from": "OQMD"}], "energy_above_that_mixture_meV_per_atom": 24}, "notes_on_the_results": {"notes": ["The relaxed crystal is itself among the listed phases, one from Alexandria.", "No lower state came from starting with parallel spins."]}, "run_times": {"relaxation_and_ground_state": ["The learned potential PET-MAD, first guess at the structure, which DFT may not use (9 atoms): 12 s on 4 vCPUs (AMD EPYC).", "r²SCAN single point, 5 runs (9 atoms): from 8 s (192 k-points, light settings) to 15 s (512 k-points) on 4 vCPUs (AMD EPYC), summing to 56 s.", "r²SCAN relaxation (9 atoms, 216 k-points, 5 steps): 17 s on 4 vCPUs (AMD EPYC).", "r²SCAN single point with band energies (9 atoms, 294 k-points, bands at 144 k-points): 9 s on 16 vCPUs (AMD EPYC).", "Together these used 8.1 vCPU-minutes."]}}